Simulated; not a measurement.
{"formula": "Mg3MnTe4", "space_group": "Pmn2_1", "property": "altermagnetism and spin splitting", "method": {"name": "r²SCAN+rVV10", "program": "dft", "known_error": "Its classing of a given order agreed with a second analysis for all 137 antiferromagnets in our tests, so it is as sure as the calculated order and structure."}, "notes": ["The values leave out spin–orbit coupling.", "The remaining notes are on the crystal's structure and ground state.", "Without a U, the gap in r²SCAN+rVV10 of a compound with moments on an open d shell can be several times too narrow.", "With spin–orbit coupling a gap in r²SCAN+rVV10 is usually too narrow, so it needn't be nearer the real one than the gap without.", "r²SCAN+rVV10 can choose the wrong magnetic order, or give one to a crystal that really has none."], "caution": "The crystal's structure or ground state is in some doubt; see the notes after the results.", "values": {"is_altermagnet": false, "largest_spin_moment_within_a_sphere_μB": 4.41, "best_other_order_less_best_altermagnet_meV_per_magnetic_atom": -1.1}, "structure": {"cell": {"a": 9.067, "b": 7.847, "c": 7.399}, "sites": [["Mg", "2a", 0, 0.1649, 0], ["Mg", "4b", 0.2496, 0.3327, 0.4995], ["Mn", "2a", 0, 0.8326, 0.4994], ["Te", "2a", 0, 0.161, 0.6224], ["Te", "2a", 0, 0.8318, 0.1298], ["Te", "4b", 0.2468, 0.6688, 0.622]], "relaxed_in": "r²SCAN+rVV10", "starting_structure": "a calculated one from the Alexandria database"}, "ground_state": {"method": "r²SCAN+rVV10", "program": "dft", "energy_above_hull_meV_per_atom": 14, "magnetic_order": "antiferromagnetic"}, "notes_on_the_results": {"notes": ["In the calculated order, spins are opposed in half of the Mn–Mn pairs at 6.41 Å and in none at 7.40 Å. The real crystal's pattern can be another.", "It isn't an altermagnet, since a translation takes one spin's atoms to the other's, which makes the two spins' bands the same at every k-point. Of the orders that were searched, the best altermagnet lies 1.1 meV per Mn higher. That compares the best order of each sort on the structure and k-points of the search's rougher runs, and so leaves out what each gains by relaxing.", "The remaining notes are on the crystal's structure and ground state.", "The ground state's band edges weren't searched for again with spin–orbit coupling, so its gap with that may be too wide."]}}